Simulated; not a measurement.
{"formula": "Ca2NiSi3", "space_group": "Fmmm", "property": "plasma frequency and Fermi velocity", "method": {"name": "r²SCAN", "program": "The DFT code and BoltzTraP2 26.3.1", "known_error": "In our tests on 28 metals, its plasma frequencies missed the measured ones by 13% in the median and were mostly too high, most of all in the magnets Fe and FeSn, at 1.7 and 2.6 times the measured."}, "notes": ["BoltzTraP2 interpolated the bands from 1174 irreducible k-points. The sums over the Fermi surface are at 300 K, without spin–orbit coupling. The plasma frequency is Drude's, unscreened. All electrons are taken to have one mean free path λ, which isn't calculated. Correlations that make electrons heavier are left out."], "structure": {"cell": {"a": 7.957, "b": 8.69, "c": 13.783}, "sites": [["Ca", "8f", 0.25, 0.25, 0.25], ["Ca", "8h", 0, 0.2498, 0], ["Ni", "8i", 0, 0, 0.1669], ["Si", "8i", 0, 0, 0.3282], ["Si", "16n", 0.2418, 0, 0.0861]], "relaxed_in": "r²SCAN", "starting_structure": "a calculated one from the Alexandria database"}, "values": {"plasma_frequency_eV": 3.28, "rms_fermi_velocity_1e5_m_per_s": 4.69, "resistivity_times_mean_free_path_1e-16_ohm_m2": 22.5, "lowest_plasma_frequency_eV": 2.16, "highest_plasma_frequency_eV": 3.93, "resistivity_times_mean_free_path_along_best_axis_1e-16_ohm_m2": 16.2, "resistivity_times_mean_free_path_along_worst_axis_1e-16_ohm_m2": 44.4}, "ground_state": {"method": "r²SCAN", "program": "dft", "energy_above_hull_meV_per_atom": 8, "magnetic_order": "none"}, "notes_on_the_results": {"notes": ["The plasma frequency is 3.93 eV along c, 3.49 along a and 2.16 along b, with a root mean square of 3.28. On their own k-mesh, these sums have 0.37 states per eV and atom at the Fermi level.", "The resistivity times λ is 16.2 × 10⁻¹⁶ Ω m² along c, 20.4 along a and 44.4 along b, with a harmonic mean of 22.5."]}, "run_times": {"this_property": ["r²SCAN single point with band energies, 7 runs (12 atoms, 180 k-points): from 13 s (bands at 71 k-points) to 50 s (bands at 1,174 k-points) on 16 vCPUs (AMD EPYC), summing to 2.8 min.", "BoltzTraP2, band interpolation and Boltzmann transport, 4 runs (12 atoms, 6 bands): from 3 s (71 irreducible k-points) to 8 s (1,174 irreducible k-points) on 4 vCPUs (Intel Xeon), summing to 18 s.", "Together these used 46 vCPU-minutes."]}}